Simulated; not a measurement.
{"formula": "ZrPdZn2", "space_group": "Pmmn", "property": "optical response and colour of a metal", "method": {"name": "r²SCAN", "program": "dft", "known_error": "In our tests on 21 metals, its reflectance near 633 nm missed the measured one by 4 percentage points in the median, but by 19 to 28 in copper, TiN and AuAl₂, and in an earlier test by 38 in VN."}, "notes": ["The spectrum is that of independent particles, without local fields or spin–orbit coupling. The free electrons' damping isn't calculated, but taken as 0.1 eV. The transitions between bands are smeared by 0.1 eV, and their lifetimes, which would smooth peaks and dips, are left out.", "A reflectance is a flat surface's at normal incidence, and the colour is that of its mirror reflection in daylight. They and ε are means over polarisations. The film is free-standing and has that mean ε, and the sunlight is AM1.5G. The sphere is far smaller than the wavelength, and a value for a range is a mean over photon energy.", "The lowest plasmon is taken as the first energy at which ε₁ rises through zero with an ε₂ under 2, or under 5 if that zero is sharp. The strongest peak of energy loss can lie far higher. Over 8 eV ε₁ often grazes zero, so the plasmon can be many eV wide, and another zero could have counted. Its energy hasn't been tested against measurement."], "structure": {"origin_choice": 2, "cell": {"a": 4.527, "b": 6.186, "c": 4.542}, "sites": [["Zr", "2a", 0.25, 0.25, 0.1716], ["Pd", "2b", 0.25, 0.75, 0.1942], ["Zn", "4e", 0.25, 0.5088, 0.6758]], "relaxed_in": "r²SCAN", "starting_structure": "a calculated one from the Alexandria database"}, "values": {"unscreened_plasma_energy_of_free_electrons_eV": 3.47, "least_unscreened_plasma_energy_over_polarisations_eV": 2.8, "polarisation_of_plasmon_and_onset": "along b", "lowest_plasmon_eV": 13.9, "interband_onset_eV": null, "reflectance_percent": {"450 nm": 49, "550 nm": 51, "633 nm": 53, "650 nm": 52}, "permittivity_at_633_nm": {"ε1": 4.9, "ε2": 22}, "interband_ε2": {"0.5 eV": 19, "0.75 eV": 22, "1 eV": 28, "1.25 eV": 29, "1.5 eV": 23, "2 eV": 22, "3 eV": 11, "5 eV": 14}, "colour_CIELAB": {"L*": 77, "a*": 0, "b*": 3, "C*": 3}, "sunlight_absorbed_by_an_opaque_piece_percent": 47, "daylight_through_a_10_nm_film_percent": 22, "width_of_hyperbolic_range_eV": 0.0, "absorption_of_a_small_sphere_in_water_um2_per_um3": {"400 to 700 nm": 16, "700 to 1350 nm": 4.6}, "mean_interband_ε2_from_800_to_2500_nm": 25}, "ground_state": {"method": "r²SCAN", "program": "dft", "energy_above_hull_meV_per_atom": 40, "magnetic_order": "none"}, "notes_on_the_results": {"notes": ["The free electrons' plasma energy is 3.47 eV (3.6 along a, 3.9 along b and 2.8 along c). The plasmon is given for light polarised along b, where the crystal conducts best. That polarisation's ε₁ first rises through zero at 0.66 eV, but with an ε₂ of 29 that is too damped to count as a plasmon. The lowest zero that is sharp, or has little loss, is the plasmon at 13.90 eV.", "Up to 8 eV, the mean ε₂ of the transitions between bands has local peaks of 31 at 1.2 eV and 14 at 5.0 eV. For light polarised along b, the ε₂ of the transitions between bands is already over 1 at 0.3 eV, the lowest energy that is looked at, so no onset is given. A clear window, in which it stays under 1 just above the plasmon, is looked for only where the plasmon lies under 5 eV.", "At 633 nm, by axis, ε is 6.6 + 22i along a, −1.1 + 15i along b and 9.1 + 30i along c. Depending on the polarisation, it reflects 51% along a, 50% along b and 57% along c, a contrast of 6 points by the unrounded values.", "The absorption of a small sphere of it in water has no strong, clear peak between 0.5 and 5 eV, but rises to 38 μm² per μm³ by 5 eV. The sphere's plasmon needs ε₁ near −3.5 and a small ε₂.", "From 1.18 eV to 2.27 eV, ε₁ is negative for one polarisation and positive for another, and that is the widest of several such stretches. But to count as hyperbolic it has to be larger in size than ε₂ in both, and no such range is 0.05 eV wide. Within that stretch it comes nearest at 1.52 eV, where ε is 7.0 + 21i along a, −7.4 + 22i along b and 16 + 28i along c."]}, "run_times": {"this_property": ["r²SCAN single point with independent-particle optics (8 atoms, 480 k-points, 240-point k-mesh for the optics, 115 bands, k·p interpolation between the k-points): 70 s on 4 vCPUs (AMD EPYC)."]}}